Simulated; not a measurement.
{"formula": "C6H5N2Cl", "space_group": "P-1", "property": "band gap", "method": {"name": "HSE06, without phonons or spin–orbit coupling, but for the values that name the coupling", "program": "dft", "known_error": ""}, "notes": ["HSE06's band edges were sought on its k-mesh, at points where the ground state's bands lie at or near their edges, and where its own levels pointed to a narrower gap. So a place that symmetry doesn't fix is usually taken from those bands, and is only rough.", "Coordinates of k are in the reciprocal axes of the conventional cell."], "structure": {"cell": {"a": 6.291, "b": 7.283, "c": 8.121, "alpha": 64.29, "beta": 69.93, "gamma": 76.06}, "sites": [["C", "2i", 0.1102, 0.1821, 0.1339], ["C", "2i", 0.1129, 0.7236, 0.8616], ["C", "2i", 0.1416, 0.6792, 0.5805], ["C", "2i", 0.1991, 0.1631, 0.2741], ["C", "2i", 0.2113, 0.6933, 0.0072], ["C", "2i", 0.2403, 0.6524, 0.7185], ["H", "2i", 0.1493, 0.2145, 0.516], ["H", "2i", 0.2104, 0.1294, 0.0212], ["H", "2i", 0.2298, 0.6323, 0.4626], ["H", "2i", 0.3691, 0.0899, 0.2841], ["H", "2i", 0.4112, 0.5764, 0.7142], ["N", "2i", 0.0715, 0.231, 0.4115], ["N", "2i", 0.2942, 0.6595, 0.1256], ["Cl", "2i", 0.3202, 0.1841, 0.6804]], "relaxed_in": "r²SCAN+rVV10", "starting_structure": "a measured one from the Crystallography Open Database"}, "values": {"band_gap_eV": 3.51, "gap_type": "indirect", "valence_top_at": "near k = (−0.19, 0.18, 0.4)", "conduction_bottom_at": "near k = (−0.38, 0.15, 0.07)", "least_direct_gap_eV": 3.54, "least_direct_gap_at": "near k = (−0.31, 0.17, 0.25)", "band_gap_with_spin_orbit_eV": 3.5}, "ground_state": {"method": "r²SCAN+rVV10", "program": "dft", "energy_above_hull_meV_per_atom": 303, "band_gap_eV": 2.62, "magnetic_order": "none"}, "notes_on_the_results": {"notes": ["At their nearest, the two edges' k-points lie 0.30 Å⁻¹ apart.", "The gap with spin–orbit coupling is HSE06's, less the 0.01 eV that the coupling takes from the gap in r²SCAN on this structure.", "The remaining notes are on the crystal's structure and ground state.", "Its volume ends 11% smaller than in the measured structure from which it began. The calculation leaves out thermal and zero-point expansion."]}, "run_times": {"this_property": ["HSE06 single point with band energies (28 atoms, 36 k-points, bands at 10 k-points): 19 s on 16 vCPUs (AMD EPYC).", "r²SCAN single point, 2 runs (28 atoms): 5 s (36 k-points) and 6 s (150 k-points) on 16 vCPUs (AMD EPYC).", "r²SCAN single point with band energies, 3 runs (28 atoms, 36 k-points): from 5 s (bands at 15 k-points) to 8 s (bands at 146 k-points) on 16 vCPUs, summing to 20 s.", "r²SCAN+SOC single point with band energies (28 atoms, 36 k-points, with a search for the band edges over many further k-points): 28 s on 16 vCPUs (AMD EPYC).", "Together these used 21 vCPU-minutes.", "Of these, the runs added for a study of the band edges with spin–orbit coupling (methods run: r²SCAN, r²SCAN+SOC) used 16 vCPU-minutes.", "A calculation may also rest on runs that weren't added for it."]}}